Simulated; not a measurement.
{"formula": "Sr2CaAl", "space_group": "P4mm", "property": "magnetic ground state among collinear orders", "method": {"name": "r²SCAN", "program": "dft", "known_error": "On metals with no moment on V to Ni or in an f shell in our tests, it told rightly whether a magnet has a net moment or is an antiferromagnet in 4 of 7, gave moments to 7 of 18 that have no magnetic order, and made weak magnets' moments several times too large. Its competing phases and elements may have used any of our builds. Put on one zero, their energies agreed within 0.13 meV per atom in nine of ten, but about one magnetic run in fifty ended in another state."}, "notes": ["The moments are spins alone, and a site's is that within a sphere whose radius is about 0.4 of its atom's shortest bond."], "caution": "Some of these results are doubtful; see the notes after them.", "values": {"magnetic_order": "antiferromagnetic", "kind_of_order_is_decided_in_this_method": true, "net_moment_μB_per_formula_unit": 0.0, "site_moments_μB": {"Ca": [0.04, -0.04], "Al": [0.12, -0.12]}}, "structure": {"cell": {"a": 3.899, "c": 10.457}, "sites": [["Sr", "1a", 0, 0, 0], ["Sr", "1b", 0.5, 0.5, 0.3343], ["Ca", "1a", 0, 0, 0.639], ["Al", "1b", 0.5, 0.5, 0.8029]], "relaxed_in": "r²SCAN", "starting_structure": "a calculated one from the Alexandria database"}, "ground_state": {"method": "r²SCAN", "program": "dft", "energy_above_hull_meV_per_atom": 60}, "notes_on_the_results": {"notes": ["By their coarse meshes of k-points, the list's energies can be several meV off.", "Spins are parallel out to 8.72 Å, and opposed in all of the Al–Al pairs at 10.46 Å and in none at 11.03 Å. The spins form alternating (001) layers, 10.5 Å apart. Only some starts reach its moments, and DFT often gives such a metal moments that the real one lacks, so this one's may not be real.", "This is the lowest state found from five collinear starts. The list's distances and energies, per Al, are from rougher runs with fewer k-points, on the structure relaxed from parallel spins. With the two compared states relaxed and with the full k-points, this state lies 53 meV per Al below parallel spins."]}}